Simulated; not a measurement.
{"formula": "Ag3VSe2S2", "space_group": "Cmm2", "property": "large polarons", "method": {"name": "r²SCAN+rVV10, by Fröhlich's model and Feynman's solution of it, from the band masses, the Born charges and the vibrations at Γ, with the response to a field in r²SCAN", "program": "dft", "known_error": "In our tests on six simple semiconductors and halides, the electrons' coupling lay within 20% of the value that follows from measurements in five (listed by Devreese, arXiv:cond-mat/0004497) and was half of it in CuCl (whose measured phonon we took from memory), and holes, edges of d or f bands and compounds of Pb, Bi or Po weren't tested."}, "notes": ["Spin–orbit coupling is left out. Where an edge is made of the levels of Se, other than s levels, it can change that carrier's mass severalfold, and the other values change with the mass.", "Masses are in electron masses, at the polar phonons' energy from each band edge, and α is the Fröhlich coupling. The model leaves out short-range forces, which can trap a carrier whatever its α.", "Here k is in the reciprocal vectors of the cell that is given.", "The remaining notes are on the crystal's structure and ground state.", "r²SCAN+rVV10 puts Cu's and Ag's filled d levels too high, so such a compound's gap is typically 0.6 to 1.1 eV too narrow, and can close."], "caution": "Some of these results are doubtful; see the notes after them.", "values": {"electron_frohlich_coupling": null, "electron_polaron_binding_meV": null, "electron_polaron_mass_m_e": null, "hole_frohlich_coupling": 0.279, "hole_polaron_binding_meV": 7.4, "hole_polaron_mass_m_e": 0.71, "mean_longitudinal_polar_phonon_meV": 26}, "structure": {"cell": {"a": 8.184, "b": 8.775, "c": 5.996}, "sites": [["Ag", "2a", 0, 0, 0], ["Ag", "4c", 0.25, 0.25, 0.5033], ["V", "2a", 0, 0, 0.4994], ["Se", "4d", 0.2411, 0, 0.7286], ["S", "4e", 0, 0.2061, 0.2837]], "relaxed_in": "r²SCAN+rVV10", "starting_structure": "a calculated one from the Open Quantum Materials Database"}, "ground_state": {"method": "r²SCAN+rVV10", "program": "dft", "energy_above_hull_meV_per_atom": 102, "magnetic_order": "none"}, "notes_on_the_results": {"notes": ["ε∞ is 5.90 and ε₀ is 6.43, and 1/ε∞ − 1/ε₀, as a mean over directions, is 0.0139. The longitudinal polar modes that screen most lie between 13 and 50 meV. One mean stands for them only roughly.", "Electrons, at Γ: the conductivity mass is 4.8, and α uses ⟨√m⟩² = 4.9, over 2 bands. Summed over the polar modes, α is 0.74, and with a mean phonon of 26 meV the length √(ħ/2mω) is 5.4 Å. The polaron is bound by 19.6 meV, and its mass is 5.5. So heavy a carrier, with so short a length, may really be a small polaron, which this model doesn't describe. None of these numbers for the electrons counts as a value, since in r²SCAN+rVV10 another valley at the zone-boundary point k = (0, 0, 0.5), or a flat stretch of the band, lies within 0.05 eV of their edge, and the model leaves that out.", "Holes, at the zone-boundary point k = (0, 1, 0.5): the conductivity mass is 0.67, and α uses ⟨√m⟩² = 0.71, over 2 bands. Summed over the polar modes, α is 0.28, and with a mean phonon of 26 meV the length √(ħ/2mω) is 14.3 Å. The polaron is bound by 7.4 meV, and its mass is 0.71. By direction and band, the masses run from about 0.35 to 1.2 or more, so one mass stands for them only roughly.", "With so narrow a calculated gap, ε∞ and a light band's mass can be far off, and the polarons' values with them."]}, "run_times": {"this_property": ["r²SCAN+rVV10 finite-difference Γ-point phonons with their ground state (8 atoms, 108 k-points): 73 s on 16 vCPUs (AMD EPYC).", "r²SCAN DFPT permittivity and Born charges with their ground state (8 atoms, 108 k-points, further k-points of its own for the field's response): 19 s on 16 vCPUs (AMD EPYC).", "r²SCAN+rVV10 single point with band energies, 6 runs (8 atoms, 108 k-points): from 14 s (bands at 19 k-points) to 38 s (bands at 56 k-points) on 4 vCPUs, summing to 2.3 min.", "Together these used 34 vCPU-minutes."]}}